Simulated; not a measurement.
{"formula": "Ca2Pd3AgSb4", "space_group": "P-4m2", "property": "plasma frequency and Fermi velocity", "method": {"name": "r²SCAN", "program": "The DFT code and BoltzTraP2 26.3.1", "known_error": "In our tests on 28 metals, its plasma frequencies missed the measured ones by 13% in the median and were mostly too high, most of all in the magnets Fe and FeSn, at 1.7 and 2.6 times the measured."}, "notes": ["BoltzTraP2 interpolated the bands from 594 irreducible k-points. The sums over the Fermi surface are at 300 K, without spin–orbit coupling. The plasma frequency is Drude's, unscreened. All electrons are taken to have one mean free path λ, which isn't calculated. Correlations that make electrons heavier are left out."], "values": {"plasma_frequency_eV": 3.85, "rms_fermi_velocity_1e5_m_per_s": 6.49, "resistivity_times_mean_free_path_1e-16_ohm_m2": 22.7, "lowest_plasma_frequency_eV": 3.23, "highest_plasma_frequency_eV": 4.13, "resistivity_times_mean_free_path_along_best_axis_1e-16_ohm_m2": 19.5, "resistivity_times_mean_free_path_along_worst_axis_1e-16_ohm_m2": 34.0}, "structure": {"cell": {"a": 4.535, "c": 11.232}, "sites": [["Ca", "2g", 0, 0.5, 0.2392], ["Pd", "1a", 0, 0, 0], ["Pd", "2g", 0, 0.5, 0.6299], ["Ag", "1b", 0.5, 0.5, 0], ["Sb", "1c", 0.5, 0.5, 0.5], ["Sb", "1d", 0, 0, 0.5], ["Sb", "2g", 0, 0.5, 0.861]], "relaxed_in": "r²SCAN", "starting_structure": "a calculated one from the Alexandria database"}, "ground_state": {"method": "r²SCAN", "program": "dft", "energy_above_hull_meV_per_atom": 53, "magnetic_order": "none"}, "notes_on_the_results": {"notes": ["The plasma frequency is 4.13 eV in the ab plane and 3.23 along c, with a root mean square of 3.85. On their own k-mesh, these sums have 0.31 states per eV and atom at the Fermi level.", "The resistivity times λ is 19.5 × 10⁻¹⁶ Ω m² in the ab plane and 34.0 along c, with a harmonic mean of 22.7."]}, "run_times": {"this_property": ["r²SCAN single point with band energies (10 atoms, 196 k-points, bands at 42 k-points): 27 s on 4 vCPUs (AMD EPYC).", "r²SCAN single point with band energies, 6 runs (10 atoms, 196 k-points): from 20 s (bands at 98 k-points) to 42 s (bands at 320 k-points) on 16 vCPUs (AMD EPYC), summing to 3.4 min.", "BoltzTraP2, band interpolation and Boltzmann transport, 4 runs (10 atoms, 4 bands): from 5 s (42 irreducible k-points) to 7 s (594 irreducible k-points) on 4 vCPUs (AMD EPYC), summing to 25 s.", "Together these used 57 vCPU-minutes."]}}